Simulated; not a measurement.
{"formula": "Sr2Mg2Sb3", "space_group": "C2/m", "property": "phonon spectrum", "method": {"name": "harmonic phonons by finite displacements in r²SCAN+rVV10", "program": "The DFT code for the forces and phonopy 4.13 for the interpolation, with our own scripts for the force constants and sums", "known_error": "In our tests of r²SCAN on insulators without moments, the highest optical frequency at Γ, without any longitudinal shift, was typically 1.3% from the measured one (91 crystals) and the entropy at 298 K 1.2% (62), with nine in ten within about 6 and 4%, but one soft polar mode was 30% too low."}, "notes": ["The force constants are from frozen waves at 6 distinct wavevectors, on a superlattice that is at least 9 Å across.", "The LO–TO splitting is from Born charges and ε∞ found by perturbation theory with r²SCAN.", "On a superlattice under 10 Å across the displacements may be off by 5% or more, since it has few of the long waves on which they rest.", "The sums over the modes are given whether or not the crystal survives to each temperature, and leave out anharmonicity and thermal expansion.", "An instability between the calculated wavevectors could be missed, as could a weak one to a uniform strain.", "The Debye temperature is that of a Debye spectrum with the same mean frequency, and can lie far from the usual one, which rests on the sound waves.", "The dispersion's lines are in the reciprocal axes of the conventional cell, and run from Γ up to the wave that doubles the primitive cell. A point with * is interpolated, which is least sure for the lowest branches, and can make a real mode imaginary. At ζ = 0 the longitudinal modes have their shift for that direction. On a superlattice under 10 Å across, a low mode with * can be off by half or more, as one was in our test of HfVGe.", "Wavevectors q are in the reciprocal axes of the conventional cell.", "The values leave out spin–orbit coupling.", "The remaining notes are on the crystal's structure and ground state.", "Without spin–orbit coupling, a narrow gap in r²SCAN+rVV10 of a compound of Sb, Te, Hg or Tl can be too wide as well as too narrow."], "structure": {"cell": {"a": 17.389, "b": 4.718, "c": 13.083, "beta": 125.79}, "sites": [["Sr", "4i", 0.1091, 0, 0.4581], ["Sr", "4i", 0.233, 0, 0.832], ["Mg", "4i", 0.0859, 0, 0.1568], ["Mg", "4i", 0.4582, 0, 0.1834], ["Sb", "4i", 0.1197, 0, 0.9678], ["Sb", "4i", 0.3435, 0, 0.6894], ["Sb", "4i", 0.4179, 0, 0.3719]], "relaxed_in": "r²SCAN+rVV10", "starting_structure": "a calculated one from the Alexandria database"}, "values": {"has_imaginary_modes": false, "highest_frequency_cm-1": 280, "optical_frequencies_at_gamma_cm-1": [48, 58, 62, 68, 71, 75, 75, 76, 76, 77, 84, 91, 94, 95, 98, 106, 110, 111, 113, 115, 117, 122, 127, 130, 140, 141, 172, 193, 197, 212, 214, 219, 228, 239, 240, 241, 253, 264, 280], "frequencies_at_zone_boundary_cm-1": {"q = (1, 0, 1/2)": [34, 39, 43, 46, 59, 62, 64, 69, 70, 75, 75, 78, 80, 84, 85, 93, 94, 99, 106, 109, 114, 114, 117, 120, 120, 130, 133, 138, 143, 173, 197, 197, 214, 219, 222, 222, 238, 240, 241, 262, 268, 274], "q = (0, 0, 1/2)": [36, 36, 38, 42, 54, 55, 60, 63, 66, 72, 76, 79, 85, 86, 88, 94, 95, 96, 98, 108, 115, 115, 116, 124, 126, 131, 136, 140, 141, 173, 194, 195, 214, 219, 224, 225, 239, 239, 241, 254, 273, 278], "q = (1, 0, 0)": [42, 46, 47, 52, 53, 54, 54, 59, 71, 75, 77, 82, 85, 88, 88, 95, 97, 98, 102, 109, 115, 115, 115, 117, 123, 125, 135, 136, 144, 173, 195, 197, 212, 213, 219, 230, 239, 240, 241, 264, 266, 273], "q = (1/2, 1/2, 1/2)": [48, 58, 62, 63, 70, 73, 77, 78, 79, 82, 87, 89, 92, 94, 94, 96, 102, 109, 111, 112, 113, 119, 120, 122, 124, 127, 130, 135, 136, 171, 184, 195, 198, 209, 220, 221, 226, 248, 255, 260, 265, 271], "q = (1/2, 1/2, 0)": [54, 58, 61, 61, 67, 73, 74, 78, 83, 85, 86, 87, 89, 94, 96, 101, 104, 106, 108, 113, 115, 116, 120, 120, 124, 129, 132, 134, 135, 171, 184, 195, 201, 205, 220, 222, 227, 248, 255, 259, 266, 273]}, "dispersion_cm-1": {"(ζ, 0, 0)": {"ζ = 0": [0, 0, 0, 48, 58, 62, 68, 71, 75, 75, 76, 77, 78, 84, 93, 94, 95, 98, 106, 111, 111, 113, 116, 117, 122, 130, 140, 141, 143, 172, 197, 197, 212, 214, 219, 228, 239, 240, 241, 258, 268, 280], "ζ = 1/2*": [24, 28, 43, 49, 56, 58, 60, 62, 70, 75, 75, 80, 83, 88, 89, 95, 97, 99, 100, 111, 114, 114, 116, 119, 125, 126, 133, 140, 145, 172, 195, 197, 212, 213, 219, 230, 239, 240, 241, 261, 267, 277], "ζ = 1": [42, 46, 47, 52, 53, 54, 54, 59, 71, 75, 77, 82, 85, 88, 88, 95, 97, 98, 102, 109, 115, 115, 115, 117, 123, 125, 135, 136, 144, 173, 195, 197, 212, 213, 219, 230, 239, 240, 241, 264, 266, 273]}, "(0, ζ, 0)": {"ζ = 0": [0, 0, 0, 48, 58, 62, 68, 71, 75, 75, 76, 76, 77, 84, 91, 94, 95, 101, 105, 111, 111, 113, 115, 122, 127, 130, 130, 140, 141, 172, 193, 197, 212, 214, 228, 233, 240, 241, 246, 253, 264, 280], "ζ = 1/2*": [50, 57, 58, 64, 69, 73, 76, 80, 82, 85, 85, 88, 91, 93, 95, 99, 103, 108, 111, 111, 115, 116, 117, 124, 125, 129, 131, 132, 136, 171, 184, 196, 201, 205, 220, 222, 227, 248, 254, 258, 268, 272], "ζ = 1": [42, 46, 47, 52, 53, 54, 54, 59, 71, 75, 77, 82, 85, 88, 88, 95, 97, 98, 102, 109, 115, 115, 115, 117, 123, 125, 135, 136, 144, 173, 195, 197, 212, 213, 219, 230, 239, 240, 241, 264, 266, 273]}, "(0, 0, ζ)": {"ζ = 0": [0, 0, 0, 48, 58, 62, 68, 71, 75, 75, 76, 77, 77, 84, 91, 94, 95, 98, 106, 111, 111, 113, 117, 122, 125, 130, 133, 141, 141, 172, 193, 197, 214, 219, 220, 228, 239, 240, 241, 253, 270, 280], "ζ = 1/4*": [19, 20, 30, 50, 51, 55, 67, 68, 70, 75, 77, 79, 82, 87, 88, 93, 95, 98, 99, 109, 114, 117, 118, 119, 127, 130, 135, 139, 142, 172, 194, 196, 214, 219, 222, 227, 239, 240, 241, 254, 271, 279], "ζ = 1/2": [36, 36, 38, 42, 54, 55, 60, 63, 66, 72, 76, 79, 85, 86, 88, 94, 95, 96, 98, 108, 115, 115, 116, 124, 126, 131, 136, 140, 141, 173, 194, 195, 214, 219, 224, 225, 239, 239, 241, 254, 273, 278]}}, "density_of_states": {"bin_width_cm-1": 20, "percent_of_modes": [0, 1, 8, 14, 16, 16, 13, 1, 2, 5, 5, 7, 6, 6]}, "mean_frequency_cm-1": 134, "mean_frequency_by_element_cm-1": {"Sr": 101, "Mg": 216, "Sb": 102}, "debye_temperature_of_the_mean_frequency_K": 258, "widest_gap_cm-1": 26, "branch_groups": [{"branches": 29, "range_cm-1": [0, 145], "kinetic_energy_percent": {"Sb": 55, "Sr": 41}}, {"branches": 1, "range_cm-1": [171, 173], "kinetic_energy_percent": {"Sb": 91}}, {"branches": 12, "range_cm-1": [184, 280], "kinetic_energy_percent": {"Mg": 89}}], "zero_point_energy_meV_per_atom": 25.0, "vibrational_free_energy_meV_per_atom": {"50 K": 24, "100 K": 18, "200 K": -6, "298 K": -42, "600 K": -195, "1000 K": -458}, "vibrational_entropy_J_per_K_mol_atoms": {"50 K": 5.8, "100 K": 15.8, "200 K": 30.2, "298 K": 39.5, "600 K": 56.6, "1000 K": 69.2}, "isochoric_heat_capacity_J_per_K_mol_atoms": {"50 K": 10.4, "100 K": 18.2, "200 K": 22.7, "298 K": 23.9, "600 K": 24.7, "1000 K": 24.8}, "isochoric_specific_heat_at_298_K_J_per_g_K": 0.284, "mean_on_site_force_constant_N_per_m": {"Sr": 58, "Mg": 71, "Sb": 90}, "rms_displacement_along_one_axis_at_298_K_Å": {"Sr": 0.11, "Mg": 0.112, "Sb": 0.102}, "rms_displacement_along_one_axis_at_0_K_Å": {"Sr": 0.046, "Mg": 0.061, "Sb": 0.04}, "rms_displacement_by_axis_at_298_K_Å": {"Sr": {"a": 0.112, "b": 0.111, "c": 0.102}, "Mg": {"a": 0.113, "b": 0.109, "c": 0.11}, "Sb": {"a": 0.103, "b": 0.103, "c": 0.099}}}, "ground_state": {"method": "r²SCAN+rVV10", "program": "dft", "energy_above_hull_meV_per_atom": 15, "magnetic_order": "none"}, "notes_on_the_results": {"notes": ["The optical frequencies at Γ are without the shift of the longitudinal modes, which takes none above the highest.", "The zone's boundary is listed only where a wave doubles the cell. The softest mode there has 68% of its kinetic energy on Sb and 25% on Sr, and moves the atoms mostly along b. Sb moves furthest."]}, "run_times": {"this_property": ["r²SCAN+rVV10 single point, 118 runs: from 15 s (14 atoms, 160 k-points) to 2.1 min (28 atoms, 80 k-points) on 16 vCPUs, summing to 2.1 h.", "r²SCAN DFPT permittivity and Born charges with their ground state (14 atoms, 108 k-points, further k-points of its own for the field's response): 97 s on 16 vCPUs (AMD EPYC).", "phonopy, phonon spectrum and thermal properties from given force constants (14 atoms): 12 s on 4 vCPUs (Intel Xeon).", "phonopy, phonon density of states from given force constants (14 atoms): 4 s on 4 vCPUs (Intel Xeon).", "phonopy, phonon dispersion from given force constants (14 atoms): 2 s on 4 vCPUs (Intel Xeon).", "Together these used 35 vCPU-hours."]}}